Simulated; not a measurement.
{"formula": "HfZr2Ir3", "space_group": "Immm", "property": "optical response and colour of a metal", "method": {"name": "r²SCAN", "program": "dft", "known_error": "In our tests on 21 metals, its reflectance near 633 nm missed the measured one by 4 percentage points in the median, but by 19 to 28 in copper, TiN and AuAl₂, and in an earlier test by 38 in VN."}, "notes": ["The spectrum is that of independent particles, without local fields or spin–orbit coupling. The free electrons' damping isn't calculated, but taken as 0.1 eV. The transitions between bands are smeared by 0.1 eV, and their lifetimes, which would smooth peaks and dips, are left out.", "A reflectance is a flat surface's at normal incidence, and the colour is that of its mirror reflection in daylight. They and ε are means over polarisations. The film is free-standing and has that mean ε, and the sunlight is AM1.5G. The sphere is far smaller than the wavelength, and a value for a range is a mean over photon energy.", "The lowest plasmon is taken as the first energy at which ε₁ rises through zero with an ε₂ under 2, or under 5 if that zero is sharp. The strongest peak of energy loss can lie far higher. Over 8 eV ε₁ often grazes zero, so the plasmon can be many eV wide, and another zero could have counted. Its energy hasn't been tested against measurement."], "values": {"unscreened_plasma_energy_of_free_electrons_eV": 3.81, "least_unscreened_plasma_energy_over_polarisations_eV": 2.58, "polarisation_of_plasmon_and_onset": "along b", "lowest_plasmon_eV": 15.15, "interband_onset_eV": null, "reflectance_percent": {"450 nm": 47, "550 nm": 52, "633 nm": 54, "650 nm": 53}, "permittivity_at_633_nm": {"ε1": 7.9, "ε2": 24}, "interband_ε2": {"0.5 eV": 53, "0.75 eV": 47, "1 eV": 25, "1.25 eV": 23, "1.5 eV": 24, "2 eV": 25, "3 eV": 17, "5 eV": 16}, "colour_CIELAB": {"L*": 77, "a*": 1, "b*": 5, "C*": 5}, "sunlight_absorbed_by_an_opaque_piece_percent": 45, "daylight_through_a_10_nm_film_percent": 21, "width_of_hyperbolic_range_eV": 0.0, "absorption_of_a_small_sphere_in_water_um2_per_um3": {"400 to 700 nm": 12, "700 to 1350 nm": 4.4}, "mean_interband_ε2_from_800_to_2500_nm": 33}, "structure": {"cell": {"a": 3.233, "b": 4.433, "c": 15.149}, "sites": [["Hf", "2a", 0, 0, 0], ["Zr", "4j", 0.5, 0, 0.3252], ["Ir", "2c", 0.5, 0.5, 0], ["Ir", "4j", 0.5, 0, 0.1438]], "relaxed_in": "r²SCAN", "starting_structure": "a calculated one from the Alexandria database"}, "ground_state": {"method": "r²SCAN", "program": "dft", "energy_above_hull_meV_per_atom": 0, "magnetic_order": "none"}, "notes_on_the_results": {"notes": ["The free electrons' plasma energy is 3.81 eV (4.2 along a, 4.4 along b and 2.6 along c). The plasmon is given for light polarised along b, where the crystal conducts best. That polarisation's ε₁ first rises through zero at 1.06 eV, but with an ε₂ of 17 that is too damped to count as a plasmon. The lowest zero that is sharp, or has little loss, is the plasmon at 15.15 eV.", "Up to 8 eV, the mean ε₂ of the transitions between bands has a local peak of 18 at 4.5 eV. For light polarised along b, the ε₂ of the transitions between bands is already over 1 at 0.3 eV, the lowest energy that is looked at, so no onset is given. A clear window, in which it stays under 1 just above the plasmon, is looked for only where the plasmon lies under 5 eV.", "At 633 nm, by axis, ε is −0.96 + 18i along a, 13 + 27i along b and 12 + 28i along c.", "The absorption of a small sphere of it in water has no strong, clear peak between 0.5 and 5 eV, but rises to 33 μm² per μm³ by 5 eV. The sphere's plasmon needs ε₁ near −3.5 and a small ε₂.", "From 0.36 eV to 2.35 eV, ε₁ is negative for one polarisation and positive for another, and that is the widest of several such stretches. But to count as hyperbolic it has to be larger in size than ε₂ in both, and no such range is 0.05 eV wide. Within that stretch it comes nearest at 1.08 eV, where ε is −27 + 36i along a, 1.4 + 16i along b and 32 + 20i along c."]}, "run_times": {"this_property": ["r²SCAN single point with independent-particle optics (6 atoms, 560 k-points, 63 empty bands, k·p interpolation between the k-points): 45 min on 4 vCPUs (AMD EPYC)."]}}